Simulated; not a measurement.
{"film": "amorphous In–Zn oxide (In:Zn = 1:5)", "defect": "one N in place of an O", "series": "N atoms in place of O in amorphous In–Zn oxide (In:Zn = 1:5), from site to site", "method": "Plane-wave PAW DFT in our DFT code, at the one k-point (¼, ¼, ¼) and at the film's own fixed lattice. r²SCAN found the structures, with the middle of a smooth cutoff at 330 eV in the searches and then at 540 eV. HSE06, DD-PBE0 and HISS are single points at those structures, at 510 eV. DD-PBE0 has 1/ε∞ = 0.253 of exact exchange, by the film's calculated ε∞, and HISS is a double range-separated hybrid. An even number of electrons was relaxed without spin, and then tested for a lower magnetic state in r²SCAN, but not in the hybrids. \"HSE06, relaxed\" is no single point, but has each structure converged again in HSE06. At each charge DFT relaxed starting structures about the site. Where a first round of those gave a form of the wanted sort, with an even number of electrons, a learned potential proposed more. The lowest form of that sort was taken, which needn't be the lowest in the cell. Where hops were searched, it then settled, step by step, into any lower minimum that it reaches with its charge kept, either over less than 0.2 eV or, if that minimum is no hop away, by a way no higher than its lowest hop. The film wasn't annealed about it. At −1 it's the ion N³⁻ at the chosen O's site, or within 2.5 Å of it. At 0 that N has one hole, and at +1 it's bonded to a neighbouring O, wherever the two then lie. A lone N with two holes, or one that is bonded to several O, wasn't searched. A single hole counts as trapped if two atoms have at least 0.45 of its spin in r²SCAN, by Hirshfeld's moments. r²SCAN tends to spread a hole, and to distort the film too little about it. It may find none where a hybrid would, and the hybrids' single points may bind one too weakly. That, or a missed form, would make the correlation energy U too low. A formation energy has the Fermi level at the same method's conduction edge, counts N from ½N₂ and O from ½O₂ at rest, and has Kumagai and Oba's correction for a charge's images. A level (q/q′) is the Fermi level at which those charges' lowest forms tie. Unless they say otherwise, levels are counted from the same method's conduction edge in the perfect cell, with its atoms at rest, so a positive one is in the band. The valence edge is that cell's highest filled level, and a level under it means that the holes would rather be in the band. Two charges' forms may lie at different places, and what is calculated from both then includes the energy of that move. The edges are from a 2×2×2 mesh through Γ. Electrons that spread over more than a quarter of the atoms are the band's, and give no value. Atoms' charges and spins, lengths and harmonic wavenumbers are r²SCAN's, the last with all but the defect's own atoms held. A free energy adds the ideal gases, those atoms' modes and an O₂'s spin states, less the chosen O's three modes for each O of the film that those atoms include or replace, and no other change in the film's vibrations or edges. To see whether the glass itself had relaxed, each of r²SCAN's forms was undone and relaxed, which can miss a gain. A form one hop away wasn't, and may include one. It's the end of a hop that was recorded, and others may end lower. In, Ga and Zn count as bonded to O, F or N within 2.65, 2.35 and 2.5 Å, and to Cl within 0.35 more. Two anions are bonded within 2.1 Å, or 2.3 with Cl. A metal's count of O leaves out an added O₂. Its bond to O is broken or made if it passes that length by 0.15 Å on both sides. Coordinates are in Å from the middle of the defect's anions, or from the O that has most of a lone hole, as are a form's distances to the chosen site and to other forms. The film's change leaves out any atom that is added or taken out, with its bonds.", "film's_making": "The film is modelled by 6 cubic, periodic and stoichiometric cells of 150 atoms, with no surface and no hydrogen of their own. A learned potential cooled each from a melt, at 30 K/ps from 1,900 to 700 K, at no pressure. Most compositions were cooled more slowly, but those like this one then tend to crystallise. 2 more of this film's cells were dropped for beginning to crystallise. r²SCAN relaxed the cells to zero pressure, though a cube keeps a shear stress of about 1 GPa, and aged them: it put a vacancy (neutral, and +2) or a proton at each O, or a hydride beside each metal atom, relaxed, undid that and relaxed again, and kept any form that was over 0.04 eV lower with no O–O or metal–metal bond. A wider search can still find lower ones. A sputtered or ALD film isn't made so, and its structure may differ.", "known_errors": "At 30 sites of ten such defects in three compositions, r²SCAN's search was repeated with up to twice the starts and other random shakes. Of their 55 forms, 51 kept their energy within 0.05 eV. The other four differed by 0.3 to 0.5 eV (20 to 35% of r²SCAN's mean gap), two each way, so a search can miss a lower form. In cells four times as large, relaxed again in r²SCAN at the lower cutoff and with no new search, 55 formation energies moved by 0.13 eV, and 39 levels by 0.12 (root mean squares; both about 9% of that gap). Those of charged added O, of two holes and of two trapped electrons moved by up to 0.5. At the same structures, 16 r²SCAN levels differed in VASP by 0.04 eV, and 47 formation energies by 0.08 (root mean squares; 3 and 6% of that gap). From each method's conduction edge, 27 two-electron levels of added O, and of N, F or Cl in an O's place, lay on average 0.60 eV higher in r²SCAN than in the RPA with G₀W₀'s edge, and 0.42 higher in HSE06 (20 and 14% of G₀W₀'s gap). DD-PBE0's and HISS's differed from the RPA's by 2 and 4% of it (root mean squares).", "lab_check": "No energy or level of this defect in an amorphous film was compared with a measurement, so those and their trends with composition are unchecked. In crystals, the enthalpies of making Zn₃N₂, GaN and InN from their metals' oxides and N₂, with O₂ given off, were compared with measured ones, at 298 K and with r²SCAN's harmonic modes. HSE06's were 8% too low (0.39 eV for each N; a root mean square), which misses our bar of 0.2 eV, DD-PBE0's 8%, r²SCAN's 6% and HISS's 3%. HSE06's changes between metals were off by 22% of the measured changes, within our bar of 50%. In crystalline ZnO, the (0/−1) level's depth under the conduction edge was compared with a measured optical threshold. HSE06's was 45% too shallow (0.95 eV), which misses our bar of 0.3 eV, r²SCAN's 72%, DD-PBE0's 30% and HISS's 27%, though a threshold can overstate a level's depth. There HSE06 puts most of the neutral form's hole on N, as is observed. The level's change between oxides is unchecked. HSE06's gap of amorphous InGaZnO₄ is 21% under measured ones, and DD-PBE0's and HISS's are 8 to 9% over.", "cell": {"atoms": "In12 Zn60 O78", "side_Å": 12.24, "film's_density_g/cm³": 5.92}, "site": "cell 2, site 94 (Zn4), an O that was chosen at random, apart from its cell's others", "that_O_in_the_perfect_film": {"its_metals_(and_how_many_O_each_has)": "Zn at 1.93 Å (4 O), Zn at 1.99 Å (4 O), Zn at 2.04 Å (4 O), Zn at 2.07 Å (5 O)", "Bader_charge_e": -1.29, "electron's_potential_energy_over_the_mean_at_O_eV": 0.25, "atoms_within_3.5_Å_of_it_xyz": "O 0.00 0.00 0.00; Zn 1.32 0.10 -1.40; Zn -0.98 -1.73 -0.01; Zn 0.77 -0.68 1.76; Zn -1.09 1.74 -0.27; O -0.93 -1.61 2.00; O 0.01 2.65 1.22; O 2.24 1.77 -0.83; O -2.72 1.06 0.84; O 2.17 -1.72 -1.54; O 0.51 -0.45 -3.12; Zn -2.30 -0.25 2.23; O 0.19 -3.21 -0.46; O -1.24 2.06 -2.25; O 1.62 0.83 2.82; In 2.11 2.31 1.26; O -2.80 -1.82 -0.57; O 2.37 -1.78 1.71; Zn -0.25 1.80 2.97"}, "cell's_gap_eV": {"r²SCAN": 0.86, "HSE06": 1.95, "DD-PBE0": 2.67, "HISS": 2.81, "HSE06, relaxed": 1.99}, "calculated_static_permittivity_in_the_correction": 12.1, "charges": [{"charge": "+1", "starting_structures": "42, of which 2 shared their charge with a band, or had no bond to hold it", "it_is": "N bonded to an O", "bonds": ["O–N at 1.537 Å"], "its_anions": [{"atom": "O", "its_metals_(and_how_many_O_each_has)": "In at 2.08 Å (5 O), In at 2.24 Å (6 O)", "Bader_charge_e": -0.92}, {"atom": "N", "its_metals_(and_how_many_O_each_has)": "Zn at 1.94 Å (3 O), Zn at 1.97 Å (3 O), Zn at 2.02 Å (4 O)", "Bader_charge_e": -0.85}], "from_the_chosen_site_Å": 1.64, "film's_change": {"furthest_move": "O by 1.09 Å", "move_over_0.5_Å": "5 O and 5 Zn", "bonds_broken": "1 In–O and 5 Zn–O", "bonds_made": "5 Zn–O"}, "atoms_within_3.5_Å_xyz": "O 0.04 -0.25 -0.73; N -0.04 0.25 0.73; Zn 1.88 0.16 0.98; Zn -0.74 -1.29 1.73; Zn -0.87 2.05 1.13; In -0.93 0.89 -2.18; In 0.59 -2.43 -0.74; O 2.36 -1.56 0.01; O -1.15 2.54 -0.82; O 0.36 -2.90 1.33; Zn -2.83 -1.36 -0.73; O -1.49 -2.66 -1.33; O -2.70 -1.43 1.36; O -2.91 0.40 -1.61; O 2.56 2.06 0.84", "its_own_atoms'_wavenumbers_cm⁻¹": [729, 615, 538, 510, 306, 169], "highest_filled_Kohn–Sham_level,_where_it's_over_the_valence_edge_and_lies_at_the_defect,_from_the_conduction_edge_eV": {"r²SCAN": -0.25, "HSE06": -1.2, "DD-PBE0": -1.91, "HISS": -2.02, "HSE06, relaxed": -1.18}, "formation_energy_eV": {"r²SCAN": 4.88, "HSE06": 4.97, "DD-PBE0": 5.29, "HISS": 5.43, "HSE06, relaxed": 4.98}, "of_which_the_images'_correction_in_r²SCAN_eV": 0.06, "to_add_for_a_free_energy_eV": {"against": "1 bar of N₂ and 0.2 bar of O₂"}}, {"charge": "0", "starting_structures": "8, of which 1 shared their charge with a band, or had no bond to hold it", "its_anions": [{"atom": "N", "its_metals_(and_how_many_O_each_has)": "Zn at 1.95 Å (3 O), Zn at 1.97 Å (3 O), Zn at 2.00 Å (3 O), Zn at 2.12 Å (4 O)", "Bader_charge_e": -1.23, "spin": 0.59}], "atoms_with_at_least_0.1_of_the_hole's_spin": [{"atom": "N", "its_metals_(and_how_many_O_each_has)": "Zn at 1.95 Å (3 O), Zn at 1.97 Å (3 O), Zn at 2.00 Å (3 O), Zn at 2.12 Å (4 O)", "Bader_charge_e": -1.23, "spin": 0.59, "is_the_defect's_own_atom": true}], "from_the_chosen_site_Å": 0.02, "film's_change": {"furthest_move": "Zn by 0.11 Å"}, "atoms_within_3.5_Å_xyz": "N 0.00 0.00 0.00; Zn 1.30 0.21 -1.43; Zn -1.01 -1.68 0.01; Zn 0.78 -0.67 1.72; Zn -1.10 1.79 -0.31; O -0.94 -1.63 2.05; O 0.00 2.63 1.22; O -2.69 1.06 0.84; O 2.27 1.83 -0.84; O 2.12 -1.64 -1.49; O 0.51 -0.39 -3.12; O 0.16 -3.19 -0.44; Zn -2.30 -0.26 2.25; O -1.26 2.10 -2.28; In 2.11 2.30 1.26; O 1.63 0.84 2.85; O -2.83 -1.84 -0.54; O 2.36 -1.79 1.76; Zn -0.24 1.79 2.98", "formation_energy_eV": {"r²SCAN": 4.71, "HSE06": 4.93, "DD-PBE0": 4.95, "HISS": 5.09, "HSE06, relaxed": 4.92}}, {"charge": "−1", "starting_structures": "24", "it_is": "a nitride ion", "its_anions": [{"atom": "N", "its_metals_(and_how_many_O_each_has)": "Zn at 1.90 Å (3 O), Zn at 1.95 Å (3 O), Zn at 1.96 Å (3 O), Zn at 1.96 Å (4 O)", "Bader_charge_e": -1.5}], "from_the_chosen_site_Å": 0.08, "film's_change": {"furthest_move": "O by 0.11 Å"}, "atoms_within_3.5_Å_xyz": "N 0.00 0.00 0.00; Zn 1.30 0.02 -1.38; Zn -0.95 -1.70 -0.07; Zn 0.79 -0.71 1.65; Zn -1.05 1.64 -0.28; O -0.93 -1.73 2.00; O 0.03 2.66 1.24; O 2.31 1.75 -0.89; O -2.78 1.00 0.87; Zn -2.24 -0.34 2.20; O 0.56 -0.50 -3.17; O 2.20 -1.80 -1.58; In 2.11 2.23 1.20; O 0.20 -3.27 -0.50; O -1.24 2.05 -2.30; O 1.69 0.79 2.82; Zn -0.21 1.72 2.93; O -2.79 -1.90 -0.59; O 2.38 -1.86 1.71", "its_own_atoms'_wavenumbers_cm⁻¹": [645, 572, 455], "highest_filled_Kohn–Sham_level,_where_it's_over_the_valence_edge_and_lies_at_the_defect,_from_the_conduction_edge_eV": {"r²SCAN": -0.11, "HSE06": -1.01, "DD-PBE0": -1.72, "HISS": -1.71, "HSE06, relaxed": -1.07}, "formation_energy_eV": {"r²SCAN": 4.61, "HSE06": 4.46, "DD-PBE0": 4.17, "HISS": 4.34, "HSE06, relaxed": 4.44}, "of_which_the_images'_correction_in_r²SCAN_eV": 0.13, "to_add_for_a_free_energy_eV": {"against": "1 bar of N₂ and 0.2 bar of O₂", "100 °C": -0.05}}], "between_the_charges'_forms_in_r²SCAN_Å": {"+1 and 0": 1.6, "+1 and −1": 1.7, "0 and −1": 0.1}, "levels_from_the_conduction_edge_eV": {"(+1/−1)": {"r²SCAN": -0.14, "HSE06": -0.25, "DD-PBE0": -0.56, "HISS": -0.54, "HSE06, relaxed": -0.27}, "(+1/0)": {"r²SCAN": -0.17, "HSE06": -0.04, "DD-PBE0": -0.35, "HISS": -0.34, "HSE06, relaxed": -0.06}, "(0/−1)": {"r²SCAN": -0.1, "HSE06": -0.47, "DD-PBE0": -0.78, "HISS": -0.74, "HSE06, relaxed": -0.48}}, "those_levels_over_the_valence_edge_eV": {"(+1/−1)": {"r²SCAN": 0.72, "HSE06": 1.7, "DD-PBE0": 2.11, "HISS": 2.27, "HSE06, relaxed": 1.72}, "(+1/0)": {"r²SCAN": 0.68, "HSE06": 1.92, "DD-PBE0": 2.32, "HISS": 2.47, "HSE06, relaxed": 1.93}, "(0/−1)": {"r²SCAN": 0.76, "HSE06": 1.49, "DD-PBE0": 1.89, "HISS": 2.07, "HSE06, relaxed": 1.51}}, "correlation_energy_U,_the_second_electron's_level_less_the_first's_eV": {"r²SCAN": 0.07, "HSE06": -0.43, "DD-PBE0": -0.43, "HISS": -0.4, "HSE06, relaxed": -0.42}, "stablest_of_these_charges_at_the_conduction_edge,_before_any_hop": {"r²SCAN": "−1", "HSE06": "−1", "DD-PBE0": "−1", "HISS": "−1", "HSE06, relaxed": "−1"}, "those_methods_agree_on_it": true, "formation_energy_of_this_site's_bare_vacancy,_before_any_settling_elsewhere,_by_charge_eV": {"+2": {"r²SCAN": 2.49, "HSE06": 2.66, "DD-PBE0": 3.31, "HISS": 3.6, "HSE06, relaxed": 2.69}, "0": {"r²SCAN": 3.73, "HSE06": 3.54, "DD-PBE0": 3.56, "HISS": 4.0, "HSE06, relaxed": 3.53}}, "energy_of_filling_it_from_½N₂,_with_electrons_at_the_conduction_edge_eV": {"from charge 0 to −1": {"r²SCAN": 0.88, "HSE06": 0.93, "DD-PBE0": 0.6, "HISS": 0.34, "HSE06, relaxed": 0.91}, "from charge +2 to −1": {"r²SCAN": 2.11, "HSE06": 1.8, "DD-PBE0": 0.86, "HISS": 0.75, "HSE06, relaxed": 1.75}}, "notes": ["At charge +1, in r²SCAN, the highest filled level lies over the conduction edge or within 0.3 eV of it, so in a larger cell the band may take its electrons.", "At charge −1, in r²SCAN, the highest filled level lies over the conduction edge or within 0.3 eV of it, so in a larger cell the band may take its electrons."], "note_on_the_runs": "A run of rough relaxations has up to four, with the time of all and the steps of the longest.", "run_times": ["rough r²SCAN relaxations of a search, in our DFT code, 37 runs (150 atoms): 54 to 1,362 s each on 4 vCPUs (AMD EPYC, Intel Xeon).", "relaxations with a learned potential, and not DFT, 2 runs (150 atoms): 5 to 6 s each on one shared H100.", "r²SCAN relaxation and single point, in our DFT code, 5 runs (150 atoms): 152 to 439 s each on 8 vCPUs (AMD EPYC, Intel Xeon).", "single points in HSE06, DD-PBE0, HISS, with the search for lower states, in our DFT code, 4 runs (150 atoms): 37 to 121 s each on one H100.", "HSE06 relaxation and single point, in our DFT code, 4 runs (150 atoms): 21 to 75 s each on one H100.", "r²SCAN force constants by finite differences, in our DFT code, 3 runs (150 atoms): 174 to 374 s each on 8 vCPUs (AMD EPYC, Intel Xeon).", "the molecule N₂ in each method, with its modes, in our DFT code (2 atoms): 181 s on 8 vCPUs (AMD EPYC).", "the molecule O₂ in each method, in our DFT code (2 atoms): 44 s on one H200.", "single points in r²SCAN, HSE06, DD-PBE0, HISS, with the search for lower states, in our DFT code (150 atoms): 101 s on one H100.", "single points in HSE06, with the search for lower states, in our DFT code (150 atoms): 36 s on one H100."]}